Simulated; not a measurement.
{"formula": "K2Li12Te7", "space_group": "P-3", "property": "Bader charges", "method": {"name": "r²SCAN, with Bader's analysis of the density", "program": "our DFT code", "known_error": "In our tests on over 100 crystals, our DFT code's and VASP's mean charges of an element differed by 0.01 e in the median, and by about 0.3 e at most, in perchlorates, where our DFT code's match a calculation with all the electrons."}, "notes": ["A Bader charge is not an oxidation state: in a salt it's usually smaller, and in an alloy it also counts how the atoms share the space.", "Our own script averages the atoms' charges, and gives any maximum of the density on a bond between two like atoms of a non-metal or metalloid to those atoms.", "The values leave out spin–orbit coupling.", "The remaining notes are on the crystal's structure and ground state.", "The gap in r²SCAN is typically 20 to 30% too narrow, by our tests."], "structure": {"cell": {"a": 11.35, "c": 4.512}, "sites": [["K", "2d", "1/3", "2/3", 0.2448], ["Li", "6g", 0.0532, 0.4302, 0.7508], ["Li", "6g", 0.1146, 0.2543, 0.2368], ["Te", "1a", 0, 0, 0], ["Te", "6g", 0.1099, 0.7035, 0.7426]], "relaxed_in": "r²SCAN", "starting_structure": "a calculated one from the Alexandria database"}, "values": {"mean_charges_e": {"K": 0.79, "Li": 0.88, "Te": -1.74}, "mean_basin_volumes_Å3": {"K": 22.1, "Li": 4.2, "Te": 58.5}}, "ground_state": {"method": "r²SCAN", "program": "our DFT code", "energy_above_hull_meV_per_atom": 23, "magnetic_order": "none"}, "run_times": {"this_property": ["Our DFT code, r²SCAN single point with Bader charges (21 atoms, 81 k-points): 11 s on 16 vCPUs (Intel Xeon)."]}}